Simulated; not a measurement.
{"formula": "Ag2TiF6", "space_group": "P4_2/mnm", "property": "point defect", "of": {"defect": "O on F's site", "site": ["F", "8j", 0.3226, 0.3226, 0.3683]}, "method": {"name": "r²SCAN supercell at one k-point, searched from several starting structures in PBEsol, relaxed in VASP, given its energies by single points in our DFT code, corrected for its size, and set against HSE06's band edges", "program": "VASP 6.6.1 for the supercells' structures, with our DFT code for their energies, our DFT code for the band edges and the permittivity, and pydefect 0.10.1 for the correction", "known_error": "Twenty-four acceptors' levels were 0.26 eV from measured ones on average, and mostly too deep, and localised holes were up to 0.8 eV too deep; formation energies were 0.5 eV off for Schottky and Frenkel pairs, nearly all in halides, and a like calculation of neutral oxygen vacancies was 0.8 eV off. All those tests but the oxygen vacancies' had VASP's energies for the supercells, and not our DFT code's. The cells weren't relaxed again in our DFT code, which would usually change the energies only slightly. A capture's relaxation and emission peak are more sensitive to that."}, "notes": ["The remaining notes are on the crystal's structure and ground state.", "r²SCAN puts Cu's and Ag's filled d levels too high, so such a compound's gap is typically 1 to 2 eV too narrow, and can close."], "caution": "Some of these results are doubtful; see the notes after them.", "values": {"host_band_gap_eV": 4.22, "stable_charges": [0, -1], "further_charges_may_be_stable": true, "transition_levels": [{"charges": "0/-1", "above_valence_band_eV": 1.95, "below_conduction_band_eV": 2.27, "kind": "hole localised at the defect"}], "formation_energy_with_fermi_level_at_valence_band_top_eV": {"0": 1.06, "-1": 3.01}, "formation_energy_with_fermi_level_in_mid_gap_eV": 0.9, "growth_for_these_energies": {"favours_the_defect": "most", "chemical_potentials_from_elements_at_0_K_eV": {"O": -1.1, "F": -2.54}, "in_equilibrium_with": ["O₂ gas at 1000 K and 1 bar", "solid Ag₂F from the Materials Project", "solid TiOF₂ from our own calculations"]}, "unpaired_electrons": {"0": 1, "-1": 0}, "capture_of_a_carrier": {"charge_before": 0, "captures": "electron", "zero_phonon_line_eV": 2.27, "relaxation_energy_eV": 0.96, "mean_phonon_energy_meV": 53, "huang_rhys_factor": null, "classical_barrier_to_nonradiative_capture_eV": 0.45, "emission_peak_if_radiative_eV": 1.31, "emission_width_at_300_K_eV": 0.6}}, "structure": {"cell": {"a": 5.188, "c": 10.321}, "sites": [["Ag", "4e", 0, 0, 0.3406], ["Ti", "2a", 0, 0, 0], ["F", "4f", 0.2548, 0.2548, 0], ["F", "8j", 0.3226, 0.3226, 0.3683]], "relaxed_in": "r²SCAN", "starting_structure": "a calculated one from the Alexandria database"}, "ground_state": {"method": "r²SCAN", "program": "our DFT code", "energy_above_hull_meV_per_atom": 11, "magnetic_order": "none"}, "notes_on_the_results": {"notes": ["Charges from +1 to −1 were calculated, in a supercell of 72 atoms whose images lie 10.4 Å apart. There, at one mean-value k-point, away from Γ, VASP relaxed ten defect structures with PBEsol, and then, with r²SCAN, the best at each charge that the defect held. A relaxation stops, often at its first step in the second functional, once it is predicted to gain under 4 meV more in the first or 8 meV in the second, and that gain is counted. One that runs out of steps may have up to 50 meV left. The size correction (after Kumagai and Oba) uses a static permittivity of 7.8 to 8.9 by axis. Of two sites it is on the one that is lowest at a charge of −1, by 0.04 eV in PBEsol. Its other charges were started only there, and on another site its levels may differ.", "Aligned by the mean electrostatic potential, HSE06's valence-band top lies 1.02 eV below r²SCAN's, and its conduction-band bottom 0.68 eV above r²SCAN's, whose gap is 2.52 eV with the supercell's settings. Unless it is said below, a deep level stays put while those edges move, so its depth changes by that edge's shift.", "The formation energies and levels are from single points in our DFT code with r²SCAN, at the same k-point, on the structures that VASP relaxed: the perfect cell's and the defect's at charges of +1, 0 and −1, and also as the trapped hole distorts it. The elements' energies are our DFT code's too, as the chemical potentials are. The structures, the spins, the orbitals that decide which states count and the relaxation that follows a capture are VASP's. So are r²SCAN's own gap and band edges above, and the energy by which the perfect crystal traps a carrier, which therefore compares only roughly with the energies here.", "At the level (0/−1) the hole is localised on a single Ag (one with 4 F and 1 O neighbours). Its energy is taken from the orbital that it empties, in the distorted cell with that orbital filled, since r²SCAN would spread it out, and moves with the valence-band top from r²SCAN to HSE06. It isn't known whether the defect can turn positive, since no starting structure put a second hole into the first one's distortion.", "At a charge of −1, it has 1 Ti at 1.74 Å, where F had 1 Ti at 1.88 Å. At a charge of 0 the defect has the localised hole. 66% of its orbital is on one Ag, with 11% on one O and 7% on one F nearby. The Ag's bond to O, of 2.24 Å, shortens by 0.14 Å, and its 4 bonds to F, of 2.41 to 2.52 Å, change by between −0.26 and +0.08 Å. The Ag moves 0.24 Å relative to those neighbours.", "At a charge of 0 the defect can capture an electron from the conduction-band bottom, which frees 2.27 eV. The atoms then move, by 5.6 amu^½ Å in mass-weighted distance, and give 0.96 eV to phonons, so the emission peaks at 1.31 eV. Of that relaxation, 0.35 eV is the correction for the cell's size, mostly for the ions' polarisation beyond it. The motion and its forces are only those within the cell. By the forces that set off that motion, the phonons' mean energy is 53 meV, and so the Huang–Rhys factor is 18. That makes the band 0.53 eV wide at half its height in the cold, and 0.60 eV at 300 K. The two states' parabolas cross 0.45 eV up, which is the classical barrier to capture without light. Any error in HSE06's gap passes into these energies. Stiff modes rule the phonons' mean energy, and far softer ones the atoms' motion, so that Huang–Rhys factor can't be trusted. The electron is taken from its band's edge, though by this method it first traps itself in this crystal, by 0.77 eV, which would lower the zero-phonon line by as much. In our tests in GaN, this method's emission peaks were 0.15 to 0.9 eV too low.", "At a charge of +1, r²SCAN's own state would be stable. It is left out, since this method can't put a further hole's energy on the same footing as the trapped first one's, so the defect may well turn positive.", "These further numbers aren't settled. A state at a charge of +1 isn't counted, since this method can't put a further, loosely held hole on the same footing as the trapped first one. If it is counted, then by r²SCAN's own states, at +1, 0 and −1, without the trapped one, (+1/0) lies 0.78 eV above the valence-band top.", "By this method a hole also traps itself in the perfect crystal, by 1.09 eV, so no more than the rest of its depth binds it to the defect.", "F₂ and O₂ are taken as no richer than at 1000 K and 1 bar, and all else is at 0 K. With the Fermi level less than 1.21 eV below the conduction-band bottom its energy is below zero, so it would form until it had pushed the Fermi level back.", "Only the nearest neighbours are listed, so longer bonds may be left out. HSE06 often makes so wide a gap too narrow, by a few tenths of an eV or, in the widest, by over 2 eV, so levels may lie further from one edge or both than is given, and one just inside the true gap may be missed. The edges' error also passes into the formation energies of charged states, and of those with a shallow or localised carrier.", "The remaining notes are on the crystal's structure and ground state.", "The crystal lies 11 meV per atom above another structure of this formula, one built by analogy with a form of Li₂HfF₆, in space group P-31m."]}, "run_times": {"this_property": ["Our DFT code, r²SCAN single point, 2 runs (18 atoms): 8 s (36 k-points) and 12 s (150 k-points) on 4 vCPUs (Intel Xeon).", "Our DFT code, HSE06 single point with band energies (18 atoms, 75 k-points, bands at 1 k-point): 80 s on 16 vCPUs (Intel Xeon).", "Our DFT code, r²SCAN single point with band energies (18 atoms, 64 k-points, bands at 4 k-points): 11 s on 4 vCPUs (Intel Xeon).", "Our DFT code, r²SCAN DFPT Γ-point phonons, permittivity and Born charges with their ground state (18 atoms, 64 k-points, further k-points of its own for the field's response): 52 s on 16 vCPUs (AMD EPYC).", "pydefect, finite-size charge corrections, 18 runs: 2 to 4 s each on 4 vCPUs (AMD EPYC), summing to 54 s.", "Our DFT code, r²SCAN single point, 5 runs (72 atoms, 1 k-point): from 64 s (charged cell) to 2.0 min (spin-polarised) on 4 vCPUs (Intel Xeon), summing to 6.6 min.", "Our DFT code, r²SCAN single point with band energies (18 atoms, 64 k-points, bands at 14 k-points): 34 s on 4 vCPUs (Intel Xeon).", "Its runs, timed or not, include those on the perfect crystal, and any on an element, but not those behind its hull of competing phases."]}}